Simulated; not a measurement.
{"formula": "Fe2NiPt8", "space_group": "C2/m", "property": "relaxed structure and formation energy", "method": {"name": "r²SCAN", "program": "our DFT code", "known_error": "On magnetic metals in our tests, it missed measured formation enthalpies by 0.08 eV per atom and volumes by 2% on average. Its competing phases and elements may have used any of our builds. Put on one zero, their energies agreed within 0.13 meV per atom in nine of ten, but about one magnetic run in fifty ended in another state."}, "notes": ["A learned potential took the relaxation's first steps, and DFT finished it. No distortion of lower symmetry was looked for, except any that an order of spins or orbitals brings, so the crystal may be unstable against one.", "The values with spin–orbit coupling rest on a further run, with no atom moved and the spins started along c. All the others leave it out. In our tests on six compounds, our DFT code and VASP differed by 0.01 eV per atom on average in the coupling's effect on the formation energy.", "The hull is built from a list of measured and predicted phases of these elements, in the same method. Most of those were relaxed by a learned potential and then loosely by DFT, which in a few left the potential's cell as it was.", "In our tests the cohesive energies of 22 transition metals missed by 0.4 eV per atom on average, and a compound carries its elements' errors in proportion.", "The states at the Fermi level are averaged over about 0.1 eV.", "A label such as Pt1 counts that element's sites, in the structure's order.", "The formation energy is relative to ferromagnetic bcc Fe, ferromagnetic fcc Ni and fcc Pt.", "Our list of phases has no other structure of this formula, so none was compared.", "r²SCAN puts the magnetic metals Cr, Fe and Co too low in energy beside many of their compounds, so one that has been made can seem unstable, most of all where that element is among its competing phases. In our tests, the formation energies of CoSb, Co₂P, Zr₂Co, HfCo₂, FeGe, FeSi and Cr₃Si lay about 0.1 to 0.2 eV per atom above measured ones, but those of Pt's alloys with Cr or Fe (CrPt₃, FePt, FePt₃ and Fe₃Pt) lay about as far below.", "r²SCAN can give a metal moments that are too large, or that the real one lacks, and can choose the wrong order."], "values": {"formation_energy_eV_per_atom": -0.206, "energy_above_hull_meV_per_atom": 54, "cohesive_energy_eV_per_atom": 5.61, "band_gap_eV": 0.0, "states_at_fermi_level_per_eV_per_atom": 0.71, "unenhanced_sommerfeld_coefficient_mJ_per_K2_per_mol_of_atoms": 1.67, "density_g_per_cm3": 18.01, "volume_Å3_per_atom": 14.51, "magnetic_order": "ferromagnetic", "kind_of_order_is_decided_in_this_method": true, "net_moment_μB_per_formula_unit": 10.28, "formation_energy_with_spin_orbit_eV_per_atom": -0.191, "band_gap_with_spin_orbit_eV": 0.0, "states_at_fermi_level_with_spin_orbit_per_eV_per_atom": 0.72, "dimensions_of_bonding": 3, "is_polar": false, "nearest_neighbours_Å": {"Fe–Pt": 2.64, "Ni–Pt": 2.66}, "neighbours": {"Fe": "10 Pt at 2.64 to 2.74 Å and 2 Fe at 2.88 Å [cuboctahedron]", "Ni": "12 Pt at 2.66 to 2.81 Å [cuboctahedron]", "Pt1": "3 Fe (2 at 2.68 and 1 at 2.70 Å), 8 Pt at 2.69 to 2.90 Å and 1 Ni at 2.76 Å [cuboctahedron]", "Pt2": "3 Fe (1 at 2.64 and 2 at 2.74 Å), 1 Ni at 2.66 Å and 8 Pt at 2.71 to 2.76 Å [cuboctahedron]", "Pt3": "3 Fe (2 at 2.66 and 1 at 2.67 Å), 7 Pt at 2.69 to 2.82 Å and 2 Ni at 2.81 Å [cuboctahedron]", "Pt4": "1 Fe at 2.68 Å, 9 Pt at 2.71 to 2.82 Å and 2 Ni at 2.74 Å [cuboctahedron]"}, "shortest_distances_of_other_pairs_Å": {"Fe–Ni": 3.82, "Ni–Ni": 3.91}, "lowest_mixture_of_other_formulas": [{"formula": "FeNiPt4", "space_group": "Cmmm", "share_of_atoms": 0.545, "formation_energy_eV_per_atom": -0.264, "structure_is_by_analogy": true}, {"formula": "FePt5", "space_group": "Cmmm", "share_of_atoms": 0.273, "formation_energy_eV_per_atom": -0.225, "structure_is_from": "OQMD"}, {"formula": "FePt3", "space_group": "Pm-3m", "share_of_atoms": 0.182, "formation_energy_eV_per_atom": -0.297, "structure_is_from": "the Materials Project"}], "energy_above_that_mixture_meV_per_atom": 54}, "structure": {"cell": {"a": 13.829, "b": 3.907, "c": 6.147, "beta": 106.01}, "sites": [["Fe", "4i", 0.2747, 0, 0.3517], ["Ni", "2a", 0, 0, 0], ["Pt", "4i", 0.0976, 0, 0.4563], ["Pt", "4i", 0.1791, 0, 0.9166], ["Pt", "4i", 0.3568, 0, 0.7999], ["Pt", "4i", 0.4545, 0, 0.2677]], "relaxed_in": "r²SCAN", "before_relaxation": {"source": "a calculated one from the Alexandria database", "space_group": "C2/m", "cell": {"a": 13.999, "b": 3.906, "c": 6.188, "beta": 105.71}, "sites": [["Fe", "4i", 0.2738, 0, 0.3557], ["Ni", "2a", 0, 0, 0], ["Pt", "4i", 0.0973, 0, 0.4551], ["Pt", "4i", 0.1804, 0, 0.9135], ["Pt", "4i", 0.3587, 0, 0.8041], ["Pt", "4i", 0.4539, 0, 0.2683]]}}, "run_times": {"relaxation_and_ground_state": ["The learned potential PET-OMat, first guess at the structure, which DFT may not use (11 atoms): 7 s on 4 vCPUs (AMD EPYC).", "Our DFT code, r²SCAN single point, 2 runs (11 atoms): 32 s (72 k-points, spin-polarised) and 34 s (336 k-points, light settings) on 4 vCPUs (Intel Xeon).", "Our DFT code, r²SCAN single point, 20 runs (spin-polarised): from 11 s (11 atoms, 336 k-points, light settings) to 2.8 min (22 atoms, 144 k-points, light settings) on 16 vCPUs, summing to 18 min.", "Our DFT code, r²SCAN relaxation, 3 runs (spin-polarised): from 25 s (11 atoms, 240 k-points, 5 steps) to 4.0 min (44 atoms, 60 k-points, 4 steps) on 16 vCPUs, summing to 6.1 min.", "Our DFT code, r²SCAN single point with band energies (11 atoms, 600 k-points, bands at 404 k-points, spin-polarised): 37 s on 16 vCPUs (AMD EPYC).", "Our DFT code, r²SCAN single point with density of states (11 atoms, 135 k-points, 1,080-point k-mesh for the density of states, spin-polarised): 36 s on 16 vCPUs (Intel Xeon).", "Our DFT code, r²SCAN+SOC single point with density of states (11 atoms, 135 k-points, 1,080-point k-mesh for the density of states): 2.2 min on 16 vCPUs (Intel Xeon).", "Together these used 7.5 vCPU-hours."]}}